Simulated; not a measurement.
{"formula": "Hf3Mn2Pt", "space_group": "P4/mmm", "property": "orbital make-up of the electronic states", "method": {"name": "r²SCAN, with Löwdin's projections of the states", "program": "our DFT code", "known_error": "In our tests on 61 crystals, our DFT code and VASP agreed within 0.05 eV on a centre and 1 point on a share nine times in ten, but another choice of orbitals often changes a share by 10 to 60% of itself, and typically moves a centre by 0.1 eV, or by 0.3 for an early metal's d and 0.7 for a metal's p."}, "notes": ["Our DFT code projects the states on free atoms' orbitals, made orthogonal by Löwdin's method, and our own script averages over energy, so counts and shares are approximate.", "A shell's centre is the mean energy of the middle 80% of its filled states, over all its element's atoms, and its marks are the means around their 10% and 90% points. Its count includes its share of the bonds, so a formally empty shell has one too.", "Energies are from the Fermi level, and states are counted down to −12 eV, or −17 for Hf 5d. A shell may have gaps between its marks, so its centre is a mean and needn't be a level. Weight in a distant band can pull a mark far out, and the centre too.", "Densities of states are of both spins, and are converged to about 5%, except beside narrow peaks and in dips. Those at the Fermi level are averaged over about 0.1 eV, so beside a steep edge they take in its tail.", "The rest of the states lies in shells that aren't named, such as most elements' outer s, or in no orbital, as between the atoms. Most metals' empty p shells aren't projected on, so their neighbours' counts and shares take in part of that weight.", "These states are calculated without spin–orbit coupling, which would split Hf 5d and Pt 5d."], "values": {"filled_shells": {"Hf 5d": {"electrons_per_atom": 3.1, "centre_eV": -2.26, "lower_mark_eV": -4.9, "upper_mark_eV": -0.7}, "Mn 3d": {"electrons_per_atom": 6.0, "centre_eV": -1.09, "lower_mark_eV": -2.5, "upper_mark_eV": -0.3}, "Pt 5d": {"electrons_per_atom": 8.9, "centre_eV": -4.24, "lower_mark_eV": -5.5, "upper_mark_eV": -2.1}}, "states_at_the_fermi_level_per_eV_per_atom": 0.35, "mean_states_per_eV_per_atom_in_ranges_from_the_fermi_level": {"−1.5 to 0 eV": 1.51, "−0.3 to 0 eV": 0.75, "0 to 0.3 eV": 0.22, "0 to 1.5 eV": 0.47}, "shares_at_the_fermi_level_percent": {"Mn 3d": 56, "Hf 5d": 21, "Pt 5d": 4, "the rest": 20}, "states_at_the_fermi_level_per_eV_per_atom_of_its_element": {"Hf 5d": 0.14, "Mn 3d": 0.58, "Pt 5d": 0.079}}, "structure": {"cell": {"a": 3.209, "c": 9.536}, "sites": [["Hf", "1a", 0, 0, 0], ["Hf", "2g", 0, 0, 0.3193], ["Mn", "2h", 0.5, 0.5, 0.1697], ["Pt", "1d", 0.5, 0.5, 0.5]], "relaxed_in": "r²SCAN", "starting_structure": "a calculated one from the Alexandria database"}, "ground_state": {"method": "r²SCAN", "program": "our DFT code", "energy_above_hull_meV_per_atom": 113, "magnetic_order": "none"}, "notes_on_the_results": {"notes": ["Within 1.5 eV of the Fermi level the density of states, per eV and atom and averaged over about 0.1 eV, is highest (2.04) at −1.00 eV. It stays above half of that from −1.83 to −0.23 eV, which reaches beyond those 1.5 eV. Within 1.5 eV of the Fermi level it is lowest (0.22) at +0.15 eV."]}, "run_times": {"this_property": ["Our DFT code, r²SCAN single point with density of states (6 atoms, 484 k-points, 2,800-point k-mesh for the density of states): 45 s on 4 vCPUs (AMD EPYC)."]}}